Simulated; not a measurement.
{"formula": "TaRu7", "space_group": "P-6m2", "property": "surface energy and work function", "of": {"face": "(0 0 0 1)", "terminations": ["TaRu3, with 4 Ru at 2.17 Å beneath it as cut", "4 Ru, with TaRu3 at 2.16 Å beneath it as cut"]}, "method": {"name": "r²SCAN on a slab", "program": "dft", "known_error": "In our r²SCAN tests, work functions were 0.2 eV too low on average and up to 0.7 (37 faces of 16 crystals), and five elements' mean surface energies within 21% of measurement; compounds' are untested."}, "notes": ["The surface stress is rough: in our test on one face of a metal, it went from 0.8 to 1.9 N/m with the mesh and the thickness.", "The cut breaks 34.8 Ru–Ru (2.66 to 2.68 Å) and 11.6 Ta–Ru (2.71 Å) bonds per nm², for the two new faces together.", "The slab's two sides differ, so its energy and stress are their means, and any pair of numbers is in the order of the terminations.", "The slab is bare and stoichiometric. A learned potential (PET-OMat) chose its cut and starting positions, from which r²SCAN relaxed it, with its middle held. A reconstruction may have been missed, and no other thickness was tried.", "The values leave out spin–orbit coupling."], "structure": {"cell": {"a": 5.467, "c": 4.331}, "sites": [["Ta", "1a", 0, 0, 0], ["Ru", "1d", "1/3", "2/3", 0.5], ["Ru", "3j", 0.4965, 0.5035, 0], ["Ru", "3k", 0.8284, 0.1716, 0.5]], "relaxed_in": "r²SCAN", "starting_structure": "an ordered model of a disordered alloy, made by putting other elements into a structure from the Materials Project or the Crystallography Open Database and relaxing it with the learned potential PET-OMat", "slab": {"atoms": 24, "thickness_A": 13.0, "surface_cell": {"a": 5.47, "b": 5.47, "gamma": 120.0}}}, "values": {"mean_surface_energy_J_per_m2": 2.6, "work_function_eV": [4.75, 4.71], "mean_tensile_surface_stress_averaged_over_directions_N_per_m": 3.1, "outer_atoms_move_out_from_slab_middle_A": [{"Ta": -0.08, "Ru": -0.06}, {"Ru": -0.09}]}, "ground_state": {"method": "r²SCAN", "program": "dft", "energy_above_hull_meV_per_atom": 39, "magnetic_order": "none"}, "run_times": {"this_property": ["The learned potential PET-OMat, first guess at the structure, which DFT may not use (8 atoms): 11 s on 4 vCPUs (AMD EPYC).", "The learned potential PET-OMat, screening and relaxations of candidate slabs, 3 runs (at most 112 atoms): from 50 s (1 face) to 2.3 min (12 faces) on 16 vCPUs (AMD EPYC), summing to 4.1 min.", "r²SCAN relaxation in a fixed cell, 4 runs (cell with vacuum): from 21 s (24 atoms, 49 k-points, 5 steps) to 3.5 min (64 atoms, 21 k-points, 7 steps) on 16 vCPUs (AMD EPYC), summing to 5.5 min.", "r²SCAN single point, 5 runs: from 21 s (24 atoms, 100 k-points, cell with vacuum) to 3.3 min (64 atoms, 50 k-points, cell with vacuum) on 16 vCPUs (AMD EPYC), summing to 6.6 min.", "r²SCAN single point, 3 runs (8 atoms): from 30 s (1,500 k-points) to 2.2 min (2,100 k-points) on 4 vCPUs (Intel Xeon), summing to 4.7 min.", "Together these used 4.7 vCPU-hours.", "These runs were for 4 cuts of its faces together."]}}